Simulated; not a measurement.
{"formula": "SrPtSbO6", "space_group": "P312", "property": "phonon spectrum", "method": {"name": "harmonic phonons by finite displacements in r²SCAN", "program": "The DFT code for the forces and phonopy 4.13 for the interpolation, with our own scripts for the force constants and sums", "known_error": "In our tests on crystals that r²SCAN makes magnetic metals, the highest optical frequency at Γ, without any longitudinal shift, was typically 4% from the measured one and at worst 19% (12 crystals), but it gave a stable ferromagnet (hcp Co) a large imaginary mode in two programs."}, "notes": ["The force constants are from frozen waves at 4 distinct wavevectors, on a superlattice that is at least 10 Å across.", "The electrons are smeared by 0.15 eV, which weakens any anomaly that comes from the Fermi surface.", "The sums over the modes are given whether or not the crystal survives to each temperature, and leave out anharmonicity, thermal expansion, the electrons' part and the spins' part.", "The k-points can move a metal's low modes far: in our tests a denser mesh raised one by half in one metal, and made a large imaginary one real in another.", "The spectrum is that of this magnetic state, and weak moments that the real metal lacks could hide an instability.", "An instability that the Fermi surface causes between the calculated wavevectors could be missed, as could a weak one to a uniform strain.", "The Debye temperature is that of a Debye spectrum with the same mean frequency, and can lie far from the usual one, which rests on the sound waves.", "The dispersion's lines are in the reciprocal axes of the conventional cell, and run from Γ up to the wave that doubles the primitive cell. A point with * is interpolated, which is least sure for the lowest branches, and can make a real mode imaginary.", "The values leave out spin–orbit coupling.", "The remaining notes are on the crystal's structure and ground state.", "Without a U, r²SCAN can turn an insulating oxide or halide with moments into a metal.", "r²SCAN can give a metal moments that are too large, or that the real one lacks, and can choose the wrong order."], "caution": "Some of these results are doubtful; see the notes after them.", "values": {"has_imaginary_modes": false, "highest_frequency_cm-1": 666, "optical_frequencies_at_gamma_cm-1": [124, 124, 132, 167, 201, 201, 249, 259, 259, 273, 273, 284, 397, 397, 526, 526, 539, 549, 549, 606, 611, 642, 642, 656], "frequencies_at_zone_boundary_cm-1": {"L": [51, 67, 96, 103, 118, 138, 158, 181, 195, 216, 226, 234, 253, 299, 317, 442, 488, 504, 510, 541, 554, 587, 593, 595, 631, 636, 656], "A": [57, 57, 83, 110, 110, 141, 162, 194, 194, 257, 262, 262, 264, 274, 274, 413, 413, 528, 528, 541, 554, 554, 597, 623, 638, 638, 662], "M": [59, 76, 99, 104, 113, 141, 153, 174, 199, 216, 226, 248, 259, 294, 312, 438, 483, 501, 511, 542, 563, 575, 584, 614, 631, 641, 651]}, "dispersion_cm-1": {"(ζ, 0, 0)": {"ζ = 0": [0, 0, 0, 124, 124, 132, 167, 201, 201, 249, 259, 259, 273, 273, 284, 397, 397, 526, 526, 539, 549, 549, 606, 611, 642, 642, 656], "ζ = 1/4*": [34, 55, 98, 111, 119, 123, 149, 192, 194, 228, 246, 256, 262, 286, 306, 418, 435, 518, 524, 537, 553, 560, 598, 614, 638, 642, 653], "ζ = 1/2": [59, 76, 99, 104, 113, 141, 153, 174, 199, 216, 226, 248, 259, 294, 312, 438, 483, 501, 511, 542, 563, 575, 584, 614, 631, 641, 651]}, "(ζ, ζ, 0)": {"ζ = 0": [0, 0, 0, 124, 124, 132, 167, 201, 201, 249, 259, 259, 273, 273, 284, 397, 397, 526, 526, 539, 549, 549, 606, 611, 642, 642, 656], "ζ = 1/3*": [72, 82, 86, 104, 107, 142, 166, 186, 191, 211, 225, 256, 260, 273, 314, 439, 497, 500, 519, 527, 564, 577, 590, 610, 631, 639, 653], "ζ = 1/2": [59, 76, 99, 104, 113, 141, 153, 174, 199, 216, 226, 248, 259, 294, 312, 438, 483, 501, 511, 542, 563, 575, 584, 614, 631, 641, 651]}, "(0, 0, ζ)": {"ζ = 0": [0, 0, 0, 124, 124, 132, 167, 201, 201, 249, 259, 259, 273, 273, 284, 397, 397, 526, 526, 539, 549, 549, 606, 611, 642, 642, 656], "ζ = 1/4*": [36, 39, 57, 116, 119, 137, 166, 193, 202, 250, 257, 264, 270, 276, 276, 403, 407, 522, 532, 540, 549, 553, 601, 617, 640, 640, 660], "ζ = 1/2": [57, 57, 83, 110, 110, 141, 162, 194, 194, 257, 262, 262, 264, 274, 274, 413, 413, 528, 528, 541, 554, 554, 597, 623, 638, 638, 662]}}, "density_of_states": {"bin_width_cm-1": 40, "percent_of_modes": [1, 7, 10, 7, 8, 7, 9, 6, 0, 0, 4, 2, 6, 10, 8, 10, 5]}, "mean_frequency_cm-1": 348, "mean_frequency_by_element_cm-1": {"Sr": 121, "Pt": 192, "Sb": 203, "O": 435}, "debye_temperature_of_the_mean_frequency_K": 667, "widest_gap_cm-1": 72, "branch_groups": [{"branches": 15, "range_cm-1": [0, 325], "kinetic_energy_percent": {"O": 44, "Sr": 20, "Sb": 18, "Pt": 18}}, {"branches": 5, "range_cm-1": [397, 542], "kinetic_energy_percent": {"O": 95}}, {"branches": 7, "range_cm-1": [548, 666], "kinetic_energy_percent": {"O": 95}}], "zero_point_energy_meV_per_atom": 64.6, "vibrational_free_energy_meV_per_atom": {"50 K": 64, "100 K": 62, "200 K": 52, "298 K": 33, "600 K": -59, "1000 K": -236}, "vibrational_entropy_J_per_K_mol_atoms": {"50 K": 2.0, "100 K": 6.1, "200 K": 14.3, "298 K": 21.2, "600 K": 36.3, "1000 K": 48.4}, "isochoric_heat_capacity_J_per_K_mol_atoms": {"50 K": 3.8, "100 K": 8.6, "200 K": 15.3, "298 K": 19.2, "600 K": 23.2, "1000 K": 24.3}, "isochoric_specific_heat_at_298_K_J_per_g_K": 0.344, "mean_on_site_force_constant_N_per_m": {"Sr": 86, "Pt": 688, "Sb": 441, "O": 208}, "rms_displacement_along_one_axis_at_298_K_Å": {"Sr": 0.091, "Pt": 0.069, "Sb": 0.074, "O": 0.095}, "rms_displacement_along_one_axis_at_0_K_Å": {"Sr": 0.042, "Pt": 0.028, "Sb": 0.033, "O": 0.058}, "rms_displacement_by_axis_at_298_K_Å": {"Sr": {"c": 0.08, "perpendicular to c": 0.096}, "Pt": {"c": 0.078, "perpendicular to c": 0.065}, "Sb": {"c": 0.084, "perpendicular to c": 0.069}, "O": {"c": 0.099, "perpendicular to c": 0.092}}}, "structure": {"cell": {"a": 5.263, "c": 5.395}, "sites": [["Sr", "1a", 0, 0, 0], ["Pt", "1d", "1/3", "2/3", 0.5], ["Sb", "1f", "2/3", "1/3", 0.5], ["O", "6l", 0.0024, 0.3713, 0.2982]], "relaxed_in": "r²SCAN", "starting_structure": "a calculated one from the Alexandria database"}, "ground_state": {"method": "r²SCAN", "program": "dft", "energy_above_hull_meV_per_atom": 51, "magnetic_order": "ferromagnetic"}, "notes_on_the_results": {"notes": ["The zone's boundary is listed only where a wave doubles the cell. The softest mode there has 30% of its kinetic energy on Pt, 30% on Sr, 23% on Sb and 18% on O, and moves the atoms mostly perpendicular to c.", "It's calculated as a metal, without LO–TO splitting, so if the real crystal has a gap, the top of each band of modes may be too low.", "The forces are those of its calculated ferromagnetic order at 0 K.", "The remaining notes are on the crystal's structure and ground state.", "The Pt ions lie on a symmetry axis and, by a rough count from the net moment, may have their d level partly filled. Uniform strains that split it led to no clearly lower state, but no run started from a Jahn–Teller distortion that alternates from ion to ion. So r²SCAN could have missed a gap that needs such a distortion, or an order of the orbitals or charges."]}, "run_times": {"this_property": ["r²SCAN single point (9 atoms, 8×8×8 k-mesh, spin-polarised): 24 s on 4 vCPUs (AMD EPYC).", "r²SCAN single point, 46 runs (spin-polarised): from 20 s (9 atoms, 8×8×8 k-mesh) to 65 s (18 atoms, 256 k-points) on 16 vCPUs, summing to 33 min.", "phonopy, phonon spectrum and thermal properties from given force constants (9 atoms): 2 s on 4 vCPUs (AMD EPYC).", "phonopy, phonon density of states from given force constants (9 atoms): 2 s on 4 vCPUs (AMD EPYC).", "phonopy, phonon dispersion from given force constants (9 atoms): 2 s on 4 vCPUs (AMD EPYC).", "Together these used 8.9 vCPU-hours."]}}